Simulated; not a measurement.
{"formula": "CrIr5", "space_group": "Cmmm", "property": "Bader charges", "method": {"name": "r²SCAN, with Bader's analysis of the density", "program": "our DFT code", "known_error": "In our tests on over 100 crystals, our DFT code's and VASP's mean charges of an element differed by 0.01 e in the median, and by about 0.3 e at most, in perchlorates, where our DFT code's match a calculation with all the electrons."}, "notes": ["Sites are numbered by element in the order of the structure's list, and are given only where an element's atoms differ by 0.05 e or more.", "A Bader charge is not an oxidation state: in a salt it's usually smaller, and in an alloy it also counts how the atoms share the space.", "Our own script averages the atoms' charges, and gives any maximum of the density on a bond between two like atoms of a non-metal or metalloid to those atoms.", "Electrons between the atoms, as in an electride, count as an atom's unless the density has a maximum there.", "The values leave out spin–orbit coupling.", "The remaining notes are on the crystal's structure and ground state.", "r²SCAN puts the magnetic metals Cr, Fe and Co too low in energy beside many of their compounds, so one that has been made can seem unstable, most of all where that element is among its competing phases.", "r²SCAN can give a metal moments that are too large, or that the real one lacks, and can choose the wrong order."], "values": {"mean_charges_e": {"Cr": 1.14, "Ir": -0.23}, "charges_of_unlike_sites_e": {"Ir1": -0.31, "Ir2": -0.2, "Ir3": -0.22}, "mean_basin_volumes_Å3": {"Cr": 8.7, "Ir": 15.0}}, "structure": {"cell": {"a": 3.816, "b": 11.463, "c": 3.821}, "sites": [["Cr", "2a", 0, 0, 0], ["Ir", "2c", 0.5, 0, 0.5], ["Ir", "4i", 0, 0.3367, 0], ["Ir", "4j", 0, 0.1656, 0.5]], "relaxed_in": "r²SCAN", "starting_structure": "a calculated one from the Alexandria database"}, "ground_state": {"method": "r²SCAN", "program": "our DFT code", "energy_above_hull_meV_per_atom": 22, "magnetic_order": "ferromagnetic"}, "run_times": {"this_property": ["Our DFT code, r²SCAN single point with Bader charges (6 atoms, 1,280 k-points, spin-polarised): 26 s on 16 vCPUs (AMD EPYC)."]}}